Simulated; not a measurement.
{"formula": "La3YO6", "space_group": "R-3", "property": "point defect", "of": {"defect": "Y vacancy", "site": ["Y", "3a", 0, 0, 0]}, "method": {"name": "r²SCAN supercell at one k-point, searched from several starting structures in PBEsol, corrected for its size, and set against HSE06's band edges", "program": "VASP 6.6.1, with our DFT code for the band edges and the permittivity, and pydefect 0.10.1 for the correction", "known_error": "This sort of defect wasn't checked systematically, but donors' levels deeper than 0.1 eV were 0.4 eV from measured ones on average, and anion vacancies' 0.6 eV; formation energies were 0.5 eV off for Schottky and Frenkel pairs, nearly all in halides, and a like calculation of neutral oxygen vacancies was 0.8 eV off."}, "notes": ["The remaining notes are on the crystal's structure and ground state.", "The gap in r²SCAN is typically 20 to 30% too narrow, by our tests."], "caution": "The crystal's structure or ground state is in some doubt; see the notes after the results.", "structure": {"cell": {"a": 10.145, "c": 11.787}, "sites": [["La", "18f", 0.0384, 0.2661, 0.2089], ["Y", "3a", 0, 0, 0], ["Y", "3b", 0, 0, 0.5], ["O", "18f", 0.0274, 0.1845, 0.8776], ["O", "18f", 0.0303, 0.2121, 0.4056]], "relaxed_in": "r²SCAN", "starting_structure": "a calculated one from the Alexandria database"}, "values": {"host_band_gap_eV": 5.38, "stable_charges": [3, 2, 1, 0, -3], "further_charges_may_be_stable": true, "transition_levels": [{"charges": "+3/+2", "above_valence_band_eV": 0.03, "below_conduction_band_eV": 5.36}, {"charges": "+2/+1", "above_valence_band_eV": 0.67, "below_conduction_band_eV": 4.72}, {"charges": "+1/0", "above_valence_band_eV": 0.92, "below_conduction_band_eV": 4.46}, {"charges": "0/-3", "above_valence_band_eV": 1.57, "below_conduction_band_eV": 3.82}], "formation_energy_with_fermi_level_at_valence_band_top_eV": {"+3": 3.5, "+2": 3.52, "+1": 4.19, "0": 5.11, "-1": 6.73, "-3": 9.82}, "formation_energy_with_fermi_level_in_mid_gap_eV": 1.74, "growth_for_these_energies": {"favours_the_defect": "most", "chemical_potentials_from_elements_at_0_K_eV": {"Y": -8.03}, "in_equilibrium_with": ["O₂ gas at 1000 K and 1 bar", "solid Y₂O₃ from the Materials Project"]}, "opposite_growth": {"chemical_potentials_from_elements_at_0_K_eV": {"Y": -0.47}, "in_equilibrium_with": ["elemental La", "solid La₂O₃ from the Materials Project", "solid Y₂O₃ from the Materials Project"], "adds_to_formation_energy_eV": 7.56}, "unpaired_electrons": {"+3": 0, "+2": 1, "+1": 0, "0": 1, "-3": 0}, "capture_of_a_carrier": {"charge_before": 0, "captures": "electron", "zero_phonon_line_eV": 3.77, "relaxation_energy_eV": 1.23, "mean_phonon_energy_meV": 78, "huang_rhys_factor": null, "classical_barrier_to_nonradiative_capture_eV": 1.3, "emission_peak_if_radiative_eV": 2.54, "emission_width_at_300_K_eV": 0.77}}, "ground_state": {"method": "r²SCAN", "program": "our DFT code", "energy_above_hull_meV_per_atom": 4, "magnetic_order": "none"}, "notes_on_the_results": {"notes": ["Charges from +3 to −3 were calculated, in a supercell of 60 atoms whose images lie 10.1 Å apart. There, at one mean-value k-point, away from Γ, VASP relaxed 48 defect structures with PBEsol, and then, with r²SCAN, the best at each charge that the defect held. A relaxation stops, often at its first step in the second functional, once it is predicted to gain under 4 meV more in the first or 8 meV in the second, and that gain is counted. One that runs out of steps may have up to 50 meV left. The size correction (after Kumagai and Oba) uses a static permittivity of 14.9 to 16.6 by axis. Of two sites it is on the one that is lowest at a charge of −3, by 0.06 eV in PBEsol. Its other charges were started only there, and on another site its levels may differ.", "Aligned by the mean electrostatic potential, HSE06's valence-band top lies 0.69 eV below r²SCAN's, and its conduction-band bottom 0.36 eV above r²SCAN's, whose gap is 4.34 eV with the supercell's settings. Unless it is said below, a deep level stays put while those edges move, so its depth changes by that edge's shift.", "The level (0/−3) takes more than one electron at once, but there the charge −1 lies 0.05 eV higher and −2 lies 0.00 eV higher with its hole self-trapped (and its self-interaction taken out), so near that a negative U isn't shown.", "At a charge of −3, its 6 nearest O (at first 2.27 Å away) move about 0.25 Å outwards. At a charge of 0, with one unpaired electron and 87% of the atoms' spin on two O, one O atom nearby moves 1.7 Å, and then has 1 O at 1.36 Å. At a charge of +1, one O atom nearby moves 2.1 Å, into the empty site, and then has 2 O at 1.48 Å. At a charge of +2, with one unpaired electron and 82% of the atoms' spin on three O, one O atom nearby moves 1.9 Å, into the empty site, and then has 2 O at 1.37 Å. At a charge of +3, one O atom nearby moves 2.1 Å, into the empty site, and then has 2 O at 1.41 to 1.55 Å, while one other O atom moves 1.2 Å towards the site, and 4 atoms have between them formed 3 O–O bonds of 1.41 to 1.55 Å.", "These energies put the crystal 4 meV per atom above its competing phases of other formulas, which is within the functional's error, so it is taken as level with them, which narrows the chemical potentials' range or fixes them.", "At a charge of 0 the defect can capture an electron from the conduction-band bottom, which frees 3.77 eV. The atoms then move, by 4.8 amu^½ Å in mass-weighted distance, and give 1.23 eV to phonons, so the emission peaks at 2.54 eV. Of that relaxation, 0.37 eV is the correction for the cell's size, mostly for the ions' polarisation beyond it. The motion and its forces are only those within the cell. By the forces that set off that motion, the phonons' mean energy is 78 meV, and so the Huang–Rhys factor is 16. That makes the band 0.73 eV wide at half its height in the cold, and 0.77 eV at 300 K. The two states' parabolas cross 1.3 eV up, which is the classical barrier to capture without light. Any error in HSE06's gap passes into these energies. This capture is at the level (0/−1), 1.61 eV above the valence-band top and 3.77 eV below the conduction-band bottom. That isn't among the levels above, since the state at a charge of −1 misses being stable by 0.05 eV where it comes nearest. In that state, one O atom nearby moves 1.5 Å, and then has 1 O at 1.50 Å. Stiff modes rule the phonons' mean energy, and far softer ones the atoms' motion, so that Huang–Rhys factor can't be trusted. In our tests in GaN, this method's emission peaks were 0.15 to 0.9 eV too low.", "At a charge of −1 or above, the vacancy's holes can bond the anions around it in many ways. So further starting structures brought those anions together, or moved one towards the empty site. The most promising new structures, if any, were also relaxed in r²SCAN, and count where it finds them clearly lower. A still lower one isn't ruled out. Much of the conduction-band bottom lies on La, whose 4f levels r²SCAN misplaces, so the defect's levels are less sure than usual. That near the valence-band top, and at so high a charge, (+3/+2) may not lie in the gap at all, given the error of the correction for the cell's size.", "With the Fermi level at the valence-band top, the formation energy is 8.25 eV at a charge of −2. By these runs that charge is never stable.", "O₂ is taken as no richer than at 1000 K and 1 bar, and all else is at 0 K. With the Fermi level less than 2.11 eV below the conduction-band bottom its energy is below zero, so it would form until it had pushed the Fermi level back.", "The level (+3/+2) lies inside r²SCAN's own valence band, and would leave the gap if it moved with that edge to HSE06's. The level (+2/+1) lies inside r²SCAN's own valence band, and would leave the gap if it moved with that edge to HSE06's. By this method, the last hole at a charge of +3 is bound hardly more deeply, if at all, than one that traps itself in the perfect crystal, which gains 0.47 eV with its self-interaction avoided. So it may belong or pass to the host, and that charge may not be stable. Only the nearest neighbours are listed, so longer bonds may be left out. HSE06 often makes so wide a gap too narrow, by a few tenths of an eV or, in the widest, by over 2 eV, so levels may lie further from one edge or both than is given, and one just inside the true gap may be missed. The edges' error also passes into the formation energies of charged states, and of those with a shallow or localised carrier.", "The remaining notes are on the crystal's structure and ground state.", "Learned potentials relaxed some other structures of this formula and put them higher, and DFT didn't calculate them, so one may still be lower."]}, "run_times": {"this_property": ["Our DFT code, r²SCAN single point (20 atoms, 32 k-points): 11 s on 4 vCPUs (Intel Xeon 6975P-C).", "Our DFT code, HSE06 single point with band energies (20 atoms, 3×3×3 k-mesh, bands at 1 k-point): 72 s on 16 vCPUs (AMD EPYC).", "Our DFT code, r²SCAN single point with band energies (20 atoms, 54 k-points, bands at 4 k-points): 6 s on 16 vCPUs (AMD EPYC).", "Our DFT code, r²SCAN DFPT Γ-point phonons, permittivity and Born charges with their ground state (20 atoms, 32 k-points, further k-points of its own for the field's response): 32 s on 16 vCPUs (AMD EPYC).", "pydefect, finite-size charge corrections, 62 runs: 1 to 3 s each on 4 vCPUs (AMD EPYC), summing to 2.2 min.", "Its runs, timed or not, include those on the perfect crystal, and any on an element, but not those behind its hull of competing phases."]}}